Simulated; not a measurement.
{"formula": "AcWO4", "space_group": "C2/c", "property": "orbital make-up of the electronic states", "method": {"name": "r²SCAN+U (U = 3 eV on W), with Löwdin's projections of the states", "program": "our DFT code", "known_error": "In our tests on eleven compounds of Cr to Ni, VASP's U, which acts on other orbitals than our DFT code's, gave the d states 1 to 9 points more of the valence edge, in one made the lowest empty state another band's, and moved the d states' centre up by up to 0.4 eV and the anion's p down by up to 0.6 in the five where those were compared, while another choice of orbitals often changes a share by 10 to 60% of itself."}, "notes": ["Our DFT code projects the states on free atoms' orbitals, made orthogonal by Löwdin's method, and our own script averages over energy, so counts and shares are approximate.", "A shell's centre is the mean energy of the middle 80% of its filled states, over all its element's atoms, and its marks are the means around their 10% and 90% points. Its count includes its share of the bonds, so a formally empty shell has one too.", "What a shell has below the lowest energy that is counted, as in the 2s bands of N, O and F, is left out, so its count can be short.", "Energies are from the valence-band top, and states are counted down to −12 eV. A shell may have gaps between its marks, so its centre is a mean and needn't be a level. Weight in a distant band can pull a mark far out, and the centre too.", "The U lowers the filled states of the shell that it acts on and raises the empty ones, so these figures depend on its size.", "The shares of the highest filled and the lowest empty state are means over any states that are degenerate with them. Those within 0.3 eV can differ, since a flatter band nearby can outweigh that state.", "The rest of the states lies in shells that aren't named, such as most elements' outer s, or in no orbital, as between the atoms. Most metals' empty p shells aren't projected on, so their neighbours' counts and shares take in part of that weight.", "The d shell of Ac is wide enough to take in part of the neighbours' states, so its weight in the filled states can be too high.", "The f shell of Ac is empty in the free atom, so its count is mixed in from other states, and its weight in the filled states depends much on the projection.", "These states are calculated without spin–orbit coupling, which would split W 5d.", "The remaining notes are on the crystal's structure and ground state.", "The gap in r²SCAN+U may be too narrow, but a U on Mo or W can also open a gap in a crystal that is really a metal.", "The magnetic orders were compared without spin–orbit coupling, which is strong on W, and can change which is lowest.", "r²SCAN+U can choose the wrong magnetic order, or give one to a crystal that really has none.", "A U can give moments to a compound with one d electron that really has none, as it does the metal SrVO₃, and VO₂, whose ions really pair."], "caution": "The crystal's structure or ground state is in some doubt; see the notes after the results.", "structure": {"cell": {"a": 7.26, "b": 11.851, "c": 5.191, "beta": 128.17}, "sites": [["Ac", "4e", 0, 0.1345, 0.25], ["W", "4e", 0, 0.591, 0.25], ["O", "8f", 0.1267, 0.3008, 0.6385], ["O", "8f", 0.2161, 0.4687, 0.1916]], "relaxed_in": "r²SCAN+U (U = 3 eV on W)", "starting_structure": "a calculated one from the Alexandria database"}, "values": {"filled_shells": {"Ac 6d": {"electrons_per_atom": 1.0, "centre_eV": -4.85, "lower_mark_eV": -6.6, "upper_mark_eV": -2.8}, "Ac 5f": {"electrons_per_atom": 0.4, "centre_eV": -4.25, "lower_mark_eV": -6.3, "upper_mark_eV": -2.5}, "W 5d": {"electrons_per_atom": 3.2, "centre_eV": -5.11, "lower_mark_eV": -6.8, "upper_mark_eV": -0.5}, "O 2p": {"electrons_per_atom": 4.8, "centre_eV": -4.28, "lower_mark_eV": -6.4, "upper_mark_eV": -2.7}}, "shares_within_0.3_eV_of_the_valence_band_top_percent": {"W 5d": 51, "O 2p": 40, "Ac 6d": 3, "Ac 5f": 1, "the rest": 4}, "shares_within_0.3_eV_of_the_conduction_band_bottom_percent": {"W 5d": 67, "O 2p": 14, "Ac 6d": 12, "Ac 5f": 2, "the rest": 5}, "shares_of_the_highest_filled_state_percent": {"W 5d": 48, "O 2p": 42, "Ac 6d": 3, "Ac 5f": 2, "the rest": 6}, "shares_of_the_lowest_empty_state_percent": {"W 5d": 68, "Ac 6d": 15, "O 2p": 9, "Ac 5f": 1, "the rest": 6}}, "ground_state": {"method": "r²SCAN+U", "program": "our DFT code", "energy_above_hull_meV_per_atom": 77, "magnetic_order": "antiferromagnetic", "kind_of_order_is_decided_in_this_method": false}, "notes_on_the_results": {"notes": ["The remaining notes are on the crystal's structure and ground state.", "The lowest calculated mixture of competing phases rests on the fitted energy of W, with which that metal's compounds are usually off by 0.1 eV for each of its atoms, and seldom by over 0.3. Alloys and other metal-rich compounds of W are left out in r²SCAN+U, and one of them might lower the mixture.", "The magnetic order is undecided, since the lowest states are too close to rank with confidence.", "The gap depends on the order: in r²SCAN+U and on the same k-points, another state, with a net moment of 1.0 μB per formula unit, has a gap that is 0.33 eV narrower.", "The electrons with a U may settle in several states, and this is the lowest that a search found in this cell.", "A U works against bonds between atoms of Mo or W, and favours moments in their place. In this crystal, atoms of Mo or W have moments, and their polyhedra share edges or faces. Not all such neighbours really bond. But if these do, their moments, their couplings and the gap may be false, and a form with shorter bonds may be more stable. An oxide may also seem much more stable than it is: of 36 with such moments, the U lowered the energy above the hull in 28, and by over 100 meV per atom in 11."]}, "run_times": {"this_property": ["Our DFT code, r²SCAN+U single point with density of states (12 atoms, 6×6×6 k-mesh, 12×12×12 k-mesh for the density of states, spin-polarised): 3.7 min on 16 vCPUs (Intel Xeon)."]}}